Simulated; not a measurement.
{"formula": "LaCuO3", "space_group": "Pnma", "property": "refractive index and optical absorption", "method": {"name": "r²SCAN by independent particles, moved to HSE06's gap, without excitons, local fields, phonons or spin–orbit coupling", "program": "dft", "known_error": "We have no test on magnets, and in our tests on 54 other crystals with direct gaps over 1.2 eV, it missed the refractive index measured below the gap by 3% on average."}, "notes": ["HSE06 can hold up moments and open a false gap in a compound of more than divalent copper that is really a metal.", "The onsets share the error of HSE06's gap. In our tests on nine magnetic oxides of copper, HSE06's gap was always wider than the measured one, by 1.4 eV on average.", "Coordinates of k are in the reciprocal axes of the conventional cell.", "The remaining notes are on the crystal's structure and ground state.", "The measured crystal that matches it was made under high pressure, and may be only metastable at normal pressure.", "r²SCAN can choose the wrong magnetic order, or give one to a crystal that really has none."], "caution": "Some of these results are doubtful; see the notes after them.", "structure": {"cell": {"a": 5.426, "b": 7.676, "c": 5.514}, "sites": [["La", "4c", 0.0045, 0.25, 0.4967], ["Cu", "4a", 0, 0, 0], ["O", "4c", 0.4988, 0.25, 0.5623], ["O", "8d", 0.2451, 0.5335, 0.7452]], "relaxed_in": "r²SCAN", "starting_structure": "a calculated one from the Alexandria database"}, "values": {"refractive_index_at_long_wavelengths": 3.27, "electronic_permittivity": 10.7, "refractive_index_at_589_nm": 4.95, "refractive_index_at_589_nm_by_polarisation": {"along a": 5.01, "along b": 4.72, "along c": 5.11}, "birefringence_at_long_wavelengths": 0.133, "birefringence_at_589_nm": 0.398, "abbe_number": null, "onset_of_direct_absorption_at_1_per_μm_eV": 2.25, "onset_above_band_gap_eV": 0.57, "onset_of_direct_absorption_at_10_per_μm_eV": 2.29, "direct_absorption_at_589_nm_per_μm": 0, "efficiency_of_an_ideal_solar_cell_0.5_μm_thick_by_direct_absorption_percent": 12.3}, "ground_state": {"method": "r²SCAN", "program": "dft", "energy_above_hull_meV_per_atom": 0, "magnetic_order": "antiferromagnetic"}, "notes_on_the_results": {"notes": ["Every transition is moved up by 1.33 eV, which makes the least direct gap 2.21 eV, as in HSE06. The band gap in HSE06 is 1.68 eV, and without phonons nothing is absorbed between the two.", "The transition across r²SCAN's least direct gap, at the zone-boundary point k = (0, 0.5, 0.5), is weak: its Kane energy 2|p|²/m is 0.52 eV, as a mean over polarisations (1.5 along a, 0.00 along b and 0.06 along c). That is summed over the 2 transitions within about 0.03 eV of the lowest. The first transition at that point whose mean Kane energy is 1 eV or more lies 0.10 eV higher. But absorption is strong just above that gap, so the transition across the least direct gap doesn't describe the edge.", "The polarisations' onsets lie close together: their spread, from where one reaches 1 per μm to where all do, is 0.02 eV.", "Up to 9 eV, the mean ε₂, smoothed, has peaks of 40 at 2.4 eV and 4.3 at 7.6 eV.", "The mean index doesn't rise from 656 nm to 486, where it is 4.26 and 3.40, so it has no Abbe number.", "Sunlight (AM1.5G) offers 23.1 mA/cm² above the band gap of 1.68 eV, of which a film 500 nm thick on a mirror, with no reflection at its front, absorbs 9.9 by direct transitions. With only the radiative loss of a perfect absorber with that gap, a film's efficiency would be 12.3%. With so indirect a gap a real film also absorbs with a phonon's help, as silicon does, and could be far more efficient. That is as uncertain as the absorption near the edge.", "The shift exceeds the gap that it corrects, so the strength of the absorption near the edge is uncertain. Where that absorption is strong, the index is uncertain too, even at long wavelengths. In a magnet one shift for all transitions is crude, and those within an ion's own shell, which colour many such crystals, are missing. r²SCAN misplaces the f levels of La, so the transitions from or to them are unreliable.", "The remaining notes are on the crystal's structure and ground state.", "Without a U, the gap in r²SCAN of a compound with moments on an open d shell can be several times too narrow."]}, "run_times": {"this_property": ["HSE06 single point with band energies (20 atoms, 32 k-points, bands at 4 k-points, spin-polarised): 70 s on 16 vCPUs (AMD EPYC).", "r²SCAN single point with independent-particle optics, 2 runs (20 atoms, 200 k-points, spin-polarised): 70 s (1 k-point for the optics, 74 empty bands) and 54 min (102 empty bands) on 16 vCPUs (AMD EPYC).", "Together these used 15 vCPU-hours."]}}